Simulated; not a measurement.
{"formula": "K2Pa2USe6", "space_group": "C2/m", "property": "electric field gradients and quadrupole couplings", "method": {"name": "r²SCAN+rVV10", "program": "dft", "known_error": "In our tests on 74 crystals, none a known magnet or with a U, 83 quadrupole couplings lay typically 10% from the measured ones, but small ones can be far off, and in four salts with nearly degenerate d orbitals Fe's Mössbauer splittings were mostly 1.6 to 3 times too large."}, "notes": ["The gradients are for atoms at rest. Vzz is the tensor's principal value of largest size. A coupling is the size of eQVzz/h, for the isotope's tabulated quadrupole moment Q (Stone, IAEA, INDC(NDS)-0833, 2021). A site's number counts its element's sites in the structure's order.", "Spin–orbit coupling is left out, which can move the gradients at and beside Pa and U. In our tests it moved some heavy elements' by next to nothing, and Bi's in Bi₂Se₃ by over half.", "The gradients are those of the magnetic state, whose order, uneven filling of the orbitals or slight distortion can give a site a gradient or an asymmetry that the structure's symmetry forbids. Where it makes a site's atoms differ, the largest is given. An NQR line leaves out the hyperfine field of that order, which would split it.", "The remaining notes are on the crystal's structure and ground state.", "Few compounds of Pa have been made, so a missing competing phase is likelier than usual.", "A partly filled 5f shell has several states in r²SCAN, and a calculation can end in one that is up to 0.1 eV per atom above the lowest, with another gap and another ranking of the magnetic orders.", "The ground state's moments on protactinium and uranium are the spins alone, without the orbital moments that spin–orbit coupling brings. The real moments on protactinium and uranium, and their order, may be quite different, or they may vanish.", "r²SCAN puts the filled 5f levels of protactinium and uranium too high and the empty ones too low, which can close a gap, and then makes its magnetic order unreliable.", "r²SCAN+rVV10 can give a metal moments that are too large, or that the real one lacks, and can choose the wrong order."], "caution": "Some of these results are doubtful; see the notes after them.", "values": {"sites": {"K": {"Vzz_1e21_V_per_m2": -1.17, "asymmetry": 0.06, "Vzz_axis": "at 44° to its shortest bond (to Se)", "isotope": "39K", "quadrupole_coupling_size_MHz": 1.71, "highest_NQR_line_MHz": 0.855}, "Pa": {"Vzz_1e21_V_per_m2": null}, "U": {"Vzz_1e21_V_per_m2": null}, "Se1": {"Vzz_1e21_V_per_m2": 1.15, "asymmetry": 0.28}, "Se2": {"Vzz_1e21_V_per_m2": 0.95, "asymmetry": 0.93}}}, "structure": {"cell": {"a": 7.295, "b": 12.589, "c": 8.081, "beta": 107.1}, "sites": [["K", "4g", 0, 0.1674, 0], ["Pa", "4h", 0, 0.3379, 0.5], ["U", "2c", 0, 0, 0.5], ["Se", "4i", 0.264, 0, 0.2853], ["Se", "8j", 0.2354, 0.1706, 0.7074]], "relaxed_in": "r²SCAN+rVV10", "starting_structure": "a calculated one from the Alexandria database"}, "ground_state": {"method": "r²SCAN+rVV10", "program": "dft", "energy_above_hull_meV_per_atom": 51, "magnetic_order": "ferromagnetic", "kind_of_order_is_decided_in_this_method": false}, "notes_on_the_results": {"notes": ["In 10²¹ V/m², Vzz comes out as +10.9 (asymmetry 0.07) at Pa and +10.0 (asymmetry 0.31) at U. That isn't given as a value, since the f shell may be partly filled, and this calculation can't be relied on for which of its orbitals are filled.", "At Se1 and Se2, a coarser mesh of k-points may change the gradient by up to a quarter, or by 0.04 × 10²¹ V/m² where it is small.", "Where the asymmetry is near 1, Vzz's sign and axis say little.", "The remaining notes are on the crystal's structure and ground state.", "The magnetic order is undecided, since the lowest states are too close to rank with confidence.", "Spin–orbit coupling takes the ground state's density of states at the Fermi level from 0.23 to 0.41 per eV per atom."]}, "run_times": {"this_property": ["r²SCAN+rVV10 single point with electric field gradients, 2 runs (11 atoms, spin-polarised): 7.4 min (567 k-points) and 7.6 min (294 k-points) on 16 vCPUs (Intel Xeon)."]}}